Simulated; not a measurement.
{"formula": "TlSe", "space_group": "I4/mcm", "property": "an insulator's quasiparticle gap, as photoemission measures it", "method": {"name": "G₀W₀, starting from the crystal as relaxed in r²SCAN+rVV10", "program": "dft", "settings": {"start": "r²SCAN"}, "as_run": ["G₀W₀ from r²SCAN, by the DFT code, on the structure that r²SCAN+rVV10 relaxed in the DFT code, with the screening's full dependence on frequency and without spin–orbit coupling or phonons."], "by_quantity": ["band gap, least direct gap: G₀W₀ from r²SCAN"], "in_general": "One step of many-body perturbation theory corrects a starting functional's band edges for screened exchange and correlation. Excitons, phonons and spin–orbit coupling, which usually lower absorption edges, are left out. Started from r²SCAN it averaged 0.1 eV above 24 simple solids' measured gaps, and started from HSE06 0.3, scattering by 0.2. From r²SCAN, shallow filled d levels left gaps too narrow, by 1.4 eV in CuCl and 0.5 in ZnO, probably partly because our basis is incomplete. The DFT code calculates the quasiparticle levels. Our own scripts extrapolate them in plane waves and k-points, interpolate the corrections onto the crystal's denser bands, and for heavy atoms may estimate spin–orbit coupling from its effect in r²SCAN."}, "notes": ["G₀W₀ from r²SCAN, by the DFT code, on the structure that r²SCAN+rVV10 relaxed in the DFT code, with the screening's full dependence on frequency and without spin–orbit coupling or phonons."], "caution": "Some of these results are doubtful; see the notes after them.", "structure": {"cell": {"a": 8.023, "c": 7.027}, "sites": [["Tl", "4a", 0, 0, 0.25], ["Tl", "4b", 0, 0.5, 0.25], ["Se", "8h", 0.1802, 0.6802, 0]], "relaxed_in": "r²SCAN+rVV10", "starting_structure": "a measured one from the Crystallography Open Database"}, "values": {"band_gap_by_G₀W₀_from_r²SCAN_in_eV": 0.71, "least_direct_gap_by_G₀W₀_from_r²SCAN_in_eV": 1.33, "excess_of_the_least_direct_gap_over_the_band_gap_by_G₀W₀_from_r²SCAN_in_eV": 0.62}, "notes_on_the_results": {"notes": ["Band gap by G₀W₀: 0.71 eV, indirect, from the zone-boundary point k = (1, 0, 0) to a point near k = (0.5, 0.5, 0.26). The least direct gap is 1.33 eV, at a point near k = (0, 0, 0.86). Here k is in the reciprocal axes of the conventional cell.", "In r²SCAN without rVV10, G₀W₀'s two edge states lie 0.16 eV apart. With bare exact exchange in place of r²SCAN's exchange and correlation they would lie 4.5 eV apart, so screening takes back 3.8 eV. The quasiparticles' weights Z are 0.76 at the top and 0.78 at the bottom.", "Convergence: 64 k-points, with the screening and the empty bands cut off at 100 eV, give an unconverged 0.63 eV. Extrapolating the mesh, from 32 and 64 points, changes that by −0.02 eV. Extrapolating the basis, by runs with harder PAW files and cutoffs of up to 260 eV on a coarser mesh, and by a remainder that is fitted to higher cutoffs in small cells, changes it by +0.10 eV. An edge lies between the mesh's points, where the correction is interpolated. The numerical error is about ±0.07 eV, mostly from the basis.", "So narrow a gap in r²SCAN screens too strongly, and one step of GW from it is unreliable. Spin–orbit coupling narrows r²SCAN's gap by 0.03 eV, and with its effect on each edge G₀W₀ would give about 0.68 eV."], "on_the_method": {"caveats": ["So narrow a gap in r²SCAN screens too strongly, and one step of GW from it is unreliable.", "An edge lies between the mesh's points, where the correction is interpolated. The numerical error is about ±0.07 eV, mostly from the basis."], "uncertainty_of_the_calculation": {"band gap": "0.07 eV"}}}, "run_times": {"this_calculation": ["G₀W₀@r²SCAN quasiparticle energies with their ground state, 4 runs (8 atoms): from 40 s (4 k-points, 571 bands, 100 eV screening cutoff) to 3.6 min (32 k-points, 571 bands, 100 eV screening cutoff) on 4 vCPUs (AMD EPYC), summing to 8.9 min.", "G₀W₀@r²SCAN quasiparticle energies with their ground state, 2 runs (8 atoms): 4.5 min (4 k-points, 2,227 bands, 260 eV screening cutoff) and 6.4 min (4×4×4 k-mesh, 571 bands, 100 eV screening cutoff) on 16 vCPUs (AMD EPYC).", "r²SCAN single point, 2 runs (8 atoms): 3 s (45 k-points) and 8 s (192 k-points) on 4 vCPUs (AMD EPYC).", "r²SCAN single point with band energies, 6 runs (8 atoms, 5×5×5 k-mesh): from 5 s (bands at 2 k-points) to 12 s (bands at 60 k-points) on 4 vCPUs (AMD EPYC), summing to 43 s.", "r²SCAN+SOC single point with band energies (8 atoms, 4×4×4 k-mesh, with a search for the band edges over many further k-points): 2.0 min on 16 vCPUs (AMD EPYC).", "r²SCAN+rVV10 single point with band energies (8 atoms, 5×5×5 k-mesh, bands at 2 k-points): 8 s on 4 vCPUs (AMD EPYC).", "Together these used 4.1 vCPU-hours."]}}